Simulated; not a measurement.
{"formula": "Sr2Zn2In3", "space_group": "Cmcm", "property": "plasma frequency and Fermi velocity", "method": {"name": "r²SCAN", "program": "The DFT code and BoltzTraP2 26.3.1", "known_error": "In our tests on 28 metals, its plasma frequencies missed the measured ones by 13% in the median and were mostly too high, most of all in the magnets Fe and FeSn, at 1.7 and 2.6 times the measured."}, "notes": ["BoltzTraP2 interpolated the bands from 1791 irreducible k-points. The sums over the Fermi surface are at 300 K, without spin–orbit coupling. The plasma frequency is Drude's, unscreened. All electrons are taken to have one mean free path λ, which isn't calculated. Correlations that make electrons heavier are left out."], "values": {"plasma_frequency_eV": 3.17, "rms_fermi_velocity_1e5_m_per_s": 4.36, "resistivity_times_mean_free_path_1e-16_ohm_m2": 23.6, "lowest_plasma_frequency_eV": 2.63, "highest_plasma_frequency_eV": 3.78, "resistivity_times_mean_free_path_along_best_axis_1e-16_ohm_m2": 16.7, "resistivity_times_mean_free_path_along_worst_axis_1e-16_ohm_m2": 30.5}, "structure": {"cell": {"a": 4.758, "b": 20.774, "c": 7.697}, "sites": [["Sr", "4c", 0, 0.0539, 0.25], ["Sr", "4c", 0, 0.8348, 0.25], ["Zn", "8f", 0, 0.3181, 0.5769], ["In", "4c", 0, 0.2227, 0.25], ["In", "8f", 0, 0.4367, 0.0695]], "relaxed_in": "r²SCAN", "starting_structure": "a calculated one from the Alexandria database"}, "ground_state": {"method": "r²SCAN", "program": "dft", "energy_above_hull_meV_per_atom": 110, "magnetic_order": "none"}, "notes_on_the_results": {"notes": ["The plasma frequency is 3.78 eV along a, 3.01 along b and 2.63 along c, with a root mean square of 3.17. On their own k-mesh, these sums have 0.55 states per eV and atom at the Fermi level.", "The resistivity times λ is 16.7 × 10⁻¹⁶ Ω m² along a, 28.9 along b and 30.5 along c, with a harmonic mean of 23.6."]}, "run_times": {"this_property": ["r²SCAN single point with band energies, 9 runs (14 atoms, 120 k-points): from 23 s (bands at 42 k-points) to 2.9 min (bands at 1,791 k-points) on 16 vCPUs (Intel Xeon), summing to 9.6 min.", "BoltzTraP2, band interpolation and Boltzmann transport, 5 runs (14 atoms): from 3 s (8 bands, 42 irreducible k-points) to 23 s (9 bands, 1,791 irreducible k-points) on 4 vCPUs (AMD EPYC), summing to 44 s.", "Together these used 2.6 vCPU-hours."]}}